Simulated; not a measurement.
{"step": "AlCl3* → AlCl2* + Cl*", "covered_by": "Al*, 24 in the cell, or 17.1 a nm²", "face": "Al₃Ti(110)", "about": "Part of a network of reactions for the thermal atomic layer deposition of Al3Ti on itself. The slab was cut from the crystal at rev-vdW-DF2's lattice (a = 3.833, c = 8.610 Å), and is 8.1 Å thick, with its lowest 57% of atoms held and Al outermost. In rev-vdW-DF2 it had the lowest surface energy of 23 endings of 9 low-index faces that aren't polar, each in its smallest cell, at chemical potentials midway between those of the film's equilibria with its two neighbouring solids. In rev-vdW-DF2's tests of this slab with Cl, CO and an adatom, a finer k-mesh than the energies' moved an energy of adsorption by up to 0.03 eV (1.9%), a wider cell (where the site was the same) by 0.007 eV (0.5%), and more held layers by 0.07 eV (4.5%), where the percentages are of those energies' mean size.", "method": "Plane-wave PAW DFT in our DFT code. rev-vdW-DF2 made the structures and vibrations, from starts that learned potentials proposed, and r²SCAN+rVV10, optB88-vdW and RPBE are single points on those structures. optB88-vdW is close kin to rev-vdW-DF2, so their agreement shows little. RPBE has no dispersion, so it binds large fragments too weakly, to the slab and to each other. A star marks what is adsorbed. Energies are electronic, with no zero-point energy unless they say so. PET-MAD ran with D3 dispersion. The slab is Al66Ti18, with its lowest 48 atoms held, in a cell of 1.40 nm² by 27.5 Å, with a dipole correction. Its k-mesh is 2×2 shifted for structures and 3×3 shifted for energies, which are extrapolated from a Gaussian smearing of 0.2 eV. Each energy had a search for lower electronic states. rev-vdW-DF2's also tested for a magnet, and the other methods have spin only where it found one. In a bond or a structure the slab's atoms are marked (s) and the layer's (l), and z is from the slab's highest atom under the layer alone. Atoms count as bonded within 1.22 times the sum of their covalent radii plus 0.1 Å, and hollows of different stacking aren't told apart. Wavenumbers are with the slab held still, so by the reduced mass the stretch of a bond to one of its atoms is too low, by up to about half where that atom is much the lighter. The layer is held still too, so the stretch of a heavy atom's bond to one of its light atoms can be several times too low. The layer serves as the surface. Its atoms stay near their places in the lowest arrangement found in which all touch the slab, and none of the slab's moves by over about 1.8 Å. Each energy is taken against that layer alone. Whatever the equation names is added to the whole layer. Whether such a layer would form, or last at a process's temperature, isn't tested here. Each reactant and product is at its lowest found, in a cell of its own with the whole layer.", "the_layer_alone_in_rev-vdW-DF2": {"copies_by_their_bonds": {"Al to 1 Al": 12, "Al to 5 Al": 6, "Al to 4 Al and 1 Ti": 6}, "contacts_of_bonding_length_between_copies": {"Al–Al": 72}}, "search": "The learned potential PET-MAD began 18 scans and 40 guesses with the bonds half made, and refined the lowest. DFT tried 3 of its lowest paths, and a lower one may exist. Moves between sites are taken to be faster than the step.", "known_errors": ["Against 15 barriers of small molecules on Ru, Rh, Ir and NiAl, derived from measurements (three are those of functionals that match molecular beams, one of them RPBE), the mean absolute error was 0.41 eV (46% of the mean size) in rev-vdW-DF2, 0.50 (55%) in r²SCAN+rVV10, 0.35 (39%) in optB88-vdW and 0.16 (18%) in RPBE. On average rev-vdW-DF2 put the 7 from the gas 0.56 eV (77%) too low, the 5 splittings on the surface 0.29 eV (31%) too low and the 3 recombinations 0.28 eV (22%) too high. In rev-vdW-DF2, 29 differences between them of over 0.2 eV (0.87 on average) were 58% off, and 86% had the right sign. So rev-vdW-DF2 missed our pass mark (0.2 eV and 25%, with differences under 50% off and 85% right in sign). RPBE met it. Trends between faces are barely tested. No measured case had a halogen, a precursor or a large ligand, or was on Mo or a silicide.", "In all 26 whole reactions that were checked against tabulated enthalpies (of metal halides, carbonyls and RuO₄), all four methods put the way from the gaseous precursor to the film too far uphill, by a mean 1.6 to 1.9 eV a molecule (47% to 57% of the mean size). Their spread doesn't show this error, and how it's shared among the steps is unknown.", "That check is of clean faces. Among spectators only two values were checked, water's binding among O on Ru and CO's barrier to burning among O on Rh (with 0.44 of a layer, against the measured 0.5), and the mean absolute error was 0.18 eV (20% of the mean size) in rev-vdW-DF2, 0.33 (37%) in r²SCAN+rVV10, 0.18 (21%) in optB88-vdW and 0.27 (30%) in RPBE. These are too few for a pass.", "A lower arrangement may exist. A fragment that is no step's reactant has seldom had such a start.", "Of 161 random states and tops on covered faces, a search twice as long from another seed found one lower by over 0.1 eV for 29 (18%), by 1.12 eV at most, and only a higher one for 25. It found one for 1 of the 2 that had none.", "In 14 random cases with no spin in the narrower cells, VASP's r²SCAN+rVV10 gave the saddles' heights over their two ends within 0.008 eV of this program's on average (1.0% of their mean size), and 0.04 eV at worst."], "outcome": "The top is a saddle that was converged on DFT's forces, with a negative curvature along its mode. DFT relaxations from its two sides gave the structures before and after it. Those could stop at 0.05 eV/Å, so either may be a shelf and no true minimum.", "top_above_the_reactants_eV": {"covered": {"rev-vdW-DF2": 0.14, "r²SCAN+rVV10": 0.07, "optB88-vdW": 0.22, "RPBE": 0.12, "range": "0.15 eV, 109% of their mean size (0.15 eV without RPBE)"}, "clean": {"rev-vdW-DF2": 0.24, "r²SCAN+rVV10": 0.29, "optB88-vdW": 0.26, "RPBE": 0.25}}, "top_above_the_free_molecule_eV": {"covered": {"rev-vdW-DF2": -1.11, "r²SCAN+rVV10": -1.1, "optB88-vdW": -1.13, "RPBE": -0.37, "range": "0.76 eV, 82% of their mean size (0.03 eV without RPBE)", "signs": "agree"}, "clean": {"rev-vdW-DF2": -1.82, "r²SCAN+rVV10": -1.86, "optB88-vdW": -1.79, "RPBE": -0.97}}, "rise_of_the_top_from_the_clean_face_eV": {"rev-vdW-DF2": 0.71, "r²SCAN+rVV10": 0.75, "optB88-vdW": 0.67, "RPBE": 0.6, "range": "0.15 eV, 22% of their mean size (0.08 eV without RPBE)", "signs": "agree"}, "rates": {"about": "By transition-state theory, at kT/h over the highest in free energy of the top and the two sides, with no tunnelling, diffusion or count of equivalent paths. Where two fragments meet, a constant is per site, and is to be multiplied by both coverages. The adsorbate's atoms vibrate harmonically on a rigid slab, with imaginary modes and those under 50 cm⁻¹ raised to that, which understates the entropy of what is loosely bound. They leave out the layer's own vibrations and the entropy of its arrangements. The products apart have no energy here, so no rise to them is counted.", "°C": [200, 300, 400], "forward": {"rev-vdW-DF2_zero_point_change_to_the_top_eV": -0.02, "rev-vdW-DF2_prefactor_over_the_top_at_300_°C_per_s": "4.7e+12", "log10_rate_constant_per_s": {"rev-vdW-DF2": [11.4, 11.6, 11.8], "r²SCAN+rVV10": [12.1, 12.2, 12.3], "optB88-vdW": [10.5, 10.9, 11.2], "RPBE": [11.6, 11.8, 11.9], "range": [1.6, 1.3, 1.1], "range_without_RPBE": [1.6, 1.3, 1.1]}}, "from_the_gas": {"about": "Of an ideal gas that is trapped at every collision, and then either leaves or takes this step, on 15 sites a nm².", "collisions_per_site_and_s_at_10_Pa": [7000.0, 6400.0, 5900.0], "log10_chance_per_collision": {"rev-vdW-DF2": [0.0, 0.0, 0.0], "r²SCAN+rVV10": [0.0, 0.0, 0.0], "optB88-vdW": [0.0, 0.0, 0.0], "RPBE": [-0.3, -0.6, -0.9], "range": [0.3, 0.6, 0.9], "range_without_RPBE": [0.0, 0.0, 0.0]}}}, "in_rev-vdW-DF2": {"apart": {"AlCl3*": "Al to 1 Al; Cl to 1 Al (×2)"}, "along_the_path": {"before": {"eV_against_the_top_on_the_structures_mesh": -0.12, "parting_Al1–Cl2_Å": 2.35, "bonded": "Al to 5 Al; Cl to 1 Al (×2)"}, "top": {"eV_against_the_top_on_the_structures_mesh": 0.0, "parting_Al1–Cl2_Å": 3.17, "bonded": "Al to 4 Al; Cl to 1 Al (×2)"}, "after": {"eV_against_the_top_on_the_structures_mesh": -0.01, "parting_Al1–Cl2_Å": 3.54, "bonded": "Al to 4 Al; Cl to 1 Al (×2)"}}, "at_the_top": {"bonds_to_the_slab_Å": {"Al1–Al(l)": [2.77, 2.8, 2.84, 3.13], "Cl2–Al(l)": [2.2], "Cl3–Al(l)": [2.42]}, "own_bonds_Å": {"Al1–Cl3": 2.31, "Al1–Cl4": 2.14}, "bader_charge_e": -1.26, "bader_charges_e": {"Al1": 1.22, "Cl2": -0.82, "Cl3": -0.86, "Cl4": -0.8}, "work_function_eV": {"the_layer_alone": 4.32, "with_it": 5.0}, "wavenumbers_cm-1": "32i 46 54 60 67 90 129 144 173 276 323 474", "structure_Å": "Al1 0.00 0.00 4.38; Cl2 1.77 2.49 5.23; Cl3 1.86 -1.10 5.21; Cl4 -1.35 0.17 6.03; Al(l) 0.53 0.04 1.59; Al(l) -0.87 -2.10 2.79; Al(l) 1.93 -2.03 2.98; Al(l) -0.90 2.12 2.79; Al(l) 1.89 2.23 3.05"}}, "doubts": ["Some of these results are doubtful; see the notes after them."], "notes_on_the_results": {"doubts": ["AlCl3* moves distant atoms of the slab or the layer by up to 0.48 Å, so its energy may include a change of the face itself."]}, "run_times": ["a search for a fragment's layers with the learned potential PET-MAD (114 atoms): 1,811 s on 16 vCPUs (AMD EPYC).", "anneals by molecular dynamics, and relaxations with a learned potential, and not DFT (108 atoms): 63 s on one shared H100.", "relaxations with a learned potential, and not DFT (108 atoms): 2 s on one shared H100.", "rev-vdW-DF2 relaxation of a slab in our DFT code, 4 runs (108 atoms): 46 to 128 s each on 16 vCPUs (AMD EPYC).", "rev-vdW-DF2 single point on a slab in our DFT code, with a search for lower electronic states, 4 runs (108 to 112 atoms): 50 to 388 s each on 16 vCPUs (AMD EPYC, Intel Xeon).", "a search for a fragment's poses with the learned potential PET-MAD (112 atoms): 929 s on 16 vCPUs (Intel Xeon).", "a search for a step's saddles with the learned potential PET-MAD (112 atoms): 694 s on 16 vCPUs (AMD EPYC).", "rev-vdW-DF2 search for a saddle and its ends in our DFT code, with the learned potential PET-MAD choosing the steps (112 atoms): 1,114 s on 16 vCPUs (Intel Xeon).", "r²SCAN+rVV10 single point on a slab in our DFT code, with a search for lower electronic states, 2 runs (108 to 112 atoms): 112 to 155 s each on 16 vCPUs (AMD EPYC).", "optB88-vdW single point on a slab in our DFT code, with a search for lower electronic states, 2 runs (108 to 112 atoms): 54 to 67 s each on 16 vCPUs (AMD EPYC, Intel Xeon).", "RPBE single point on a slab in our DFT code, with a search for lower electronic states, 2 runs (108 to 112 atoms): 28 to 46 s each on 16 vCPUs (AMD EPYC, Intel Xeon).", "rev-vdW-DF2 force constants of an adsorbate by finite differences in our DFT code (112 atoms): 285 s on 16 vCPUs (AMD EPYC)."]}